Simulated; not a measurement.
{"formula": "RbKF3", "space_group": "Imma", "property": "Bader charges", "method": {"name": "r²SCAN, with Bader's analysis of the density", "program": "our DFT code", "known_error": "In our tests on over 100 crystals, our DFT code's and VASP's mean charges of an element differed by 0.01 e in the median, and by about 0.3 e at most, in perchlorates, where our DFT code's match a calculation with all the electrons."}, "notes": ["Sites are numbered by element in the order of the structure's list, and are given only where an element's atoms differ by 0.05 e or more.", "A Bader charge is not an oxidation state: in a salt it's usually smaller, and in an alloy it also counts how the atoms share the space.", "Our own script averages the atoms' charges, and gives any maximum of the density on a bond between two like atoms of a non-metal or metalloid to those atoms.", "The remaining notes are on the crystal's structure and ground state.", "Where the moments lie on non-metals, the gap in r²SCAN can be far narrower than a hybrid functional's.", "r²SCAN can choose the wrong magnetic order, or give one to a crystal that really has none."], "caution": "The crystal's structure or ground state is in some doubt; see the notes after the results.", "structure": {"cell": {"a": 5.374, "b": 10.407, "c": 7.65}, "sites": [["Rb", "4a", 0, 0, 0], ["K", "4e", 0, 0.25, 0.4263], ["F", "4e", 0, 0.25, 0.0925], ["F", "8h", 0, 0.0246, 0.6234]], "relaxed_in": "r²SCAN", "starting_structure": "a calculated one from the Alexandria database"}, "values": {"mean_charges_e": {"Rb": 0.91, "K": 0.89, "F": -0.6}, "charges_of_unlike_sites_e": {"F1": -0.88, "F2": -0.46}, "mean_basin_volumes_Å3": {"Rb": 25.0, "K": 20.1, "F": 17.5}}, "ground_state": {"method": "r²SCAN", "program": "our DFT code", "energy_above_hull_meV_per_atom": 35, "magnetic_order": "ferromagnetic", "kind_of_order_is_decided_in_this_method": false}, "notes_on_the_results": {"notes": ["The basins leave out 9% of the cell, where the density is under 0.001 electrons per bohr³.", "The remaining notes are on the crystal's structure and ground state.", "The magnetic order is undecided, since the lowest states are too close to rank with confidence.", "The gap depends on the order: in r²SCAN and on the same k-points, another state, with opposed spins and no net moment, has a gap that is 0.06 eV wider."]}, "run_times": {"this_property": ["Our DFT code, r²SCAN single point with Bader charges (10 atoms, 192 k-points, spin-polarised): 56 s on 4 vCPUs (Intel Xeon)."]}}